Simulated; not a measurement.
{"formula": "LiTbCu2P2", "space_group": "P-3m1", "property": "plasma frequency and Fermi velocity", "method": {"name": "r²SCAN", "program": "Our DFT code and BoltzTraP2 26.3.1", "known_error": "In our tests on 28 metals, its plasma frequencies missed the measured ones by 13% in the median and were mostly too high, most of all in the magnets Fe and FeSn, at 1.7 and 2.6 times the measured."}, "notes": ["BoltzTraP2 interpolated the bands from 712 irreducible k-points. The sums over the Fermi surface are at 300 K, without spin–orbit coupling. The plasma frequency is Drude's, unscreened. All electrons are taken to have one mean free path λ, which isn't calculated. Correlations that make electrons heavier are left out.", "The remaining notes are on the crystal's structure and ground state.", "Tb is calculated as trivalent, with its 4f electrons held in the core, so their moment and levels are left out. Its PAW file is pslibrary's, regenerated with an added f projector that was set by agreement with VASP."], "structure": {"cell": {"a": 3.966, "c": 6.604}, "sites": [["Li", "1a", 0, 0, 0], ["Tb", "1b", 0, 0, 0.5], ["Cu", "2d", "1/3", "2/3", 0.1696], ["P", "2d", "1/3", "2/3", 0.7641]], "relaxed_in": "r²SCAN", "starting_structure": "a calculated one from the Materials Project"}, "values": {"plasma_frequency_eV": 2.0, "rms_fermi_velocity_1e5_m_per_s": 6.43, "resistivity_times_mean_free_path_1e-16_ohm_m2": 81.7, "lowest_plasma_frequency_eV": 1.92, "highest_plasma_frequency_eV": 2.15, "resistivity_times_mean_free_path_along_best_axis_1e-16_ohm_m2": 74.8, "resistivity_times_mean_free_path_along_worst_axis_1e-16_ohm_m2": 85.6}, "ground_state": {"method": "r²SCAN", "program": "our DFT code", "energy_above_hull_meV_per_atom": 0, "magnetic_order_without_4f_moments": "none"}, "notes_on_the_results": {"notes": ["The plasma frequency is 1.92 eV in the ab plane and 2.15 along c, with a root mean square of 2.00. On their own k-mesh, these sums have 0.055 states per eV and atom at the Fermi level.", "The resistivity times λ is 85.6 × 10⁻¹⁶ Ω m² in the ab plane and 74.8 along c, with a harmonic mean of 81.7."]}, "run_times": {"this_property": ["Our DFT code, r²SCAN single point with band energies, 4 runs (6 atoms, 576 k-points): from 10 s (bands at 101 k-points) to 37 s (bands at 320 k-points) on 4 vCPUs (AMD EPYC), summing to 79 s.", "Our DFT code, r²SCAN single point with band energies (6 atoms, 576 k-points, bands at 712 k-points): 9 s on 16 vCPUs (AMD EPYC).", "BoltzTraP2, band interpolation and Boltzmann transport, 3 runs (6 atoms, 4 bands): from 6 s (101 irreducible k-points) to 7 s (294 irreducible k-points) on 4 vCPUs (AMD EPYC), summing to 19 s.", "Together these used 8.9 vCPU-minutes."]}}